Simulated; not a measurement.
{"fragment": "RuCl", "formula": "RuCl", "face": "Ru(0001)", "about": "Part of a network of reactions for the thermal atomic layer deposition of Ru on itself. The slab was cut from the crystal at rev-vdW-DF2's lattice (a = 2.711, c = 4.276 Å), and is 6.4 Å thick, with its lowest 50% of atoms held. In rev-vdW-DF2's tests of this slab with Cl, CO and an adatom, a finer k-mesh than the energies' moved an energy of adsorption by up to 0.01 eV (0.5%), a wider cell (where the site was the same) by 0.01 eV (0.6%), and more held layers by 0.07 eV (3.3%), where the percentages are of those energies' mean size.", "method": "Plane-wave PAW DFT. rev-vdW-DF2 made the structures and vibrations, from starts that learned potentials proposed, and r²SCAN+rVV10, optB88-vdW and RPBE are single points on those structures. optB88-vdW is close kin to rev-vdW-DF2, so their agreement shows little, and RPBE has no dispersion, so it binds large fragments too weakly. A star marks what is adsorbed. Each fragment is alone in its cell on a clean face, where a film that grows is crowded and rough. Energies are electronic, with no zero-point energy unless they say so. The slab is Ru64, with its lowest 32 atoms held, in a cell of 1.02 nm² by 22.5 Å, with a dipole correction. Its k-mesh is 2×2 shifted for structures and 3×3 shifted for energies, which are extrapolated from a Gaussian smearing of 0.2 eV. Each energy had a search for lower electronic states. rev-vdW-DF2's also tested for a magnet, and the other methods have spin only where it found one. Free molecules and solids were relaxed in rev-vdW-DF2 too, in cells and meshes of their own, and each method has one cutoff for them and the slab. Atoms count as bonded within 1.22 times the sum of their covalent radii plus 0.1 Å, and hollows of different stacking aren't told apart. Wavenumbers are with the slab held still, so by the reduced mass the stretch of a bond to one of its atoms is too low, by up to about half where that atom is much the lighter.", "search": "The learned potential PET-MAD relaxed 40 starts, which were made by docking it at random sites. It then tried 16 changes to the lowest. Another learned potential relaxed 48 more starts. DFT relaxed 4 of the proposed structures.", "known_errors": ["Against 9 binding energies of H, O and small molecules on Ru, Rh and Ir, derived from measurements, the mean absolute error was 0.33 eV (29% of the mean size) in rev-vdW-DF2, 0.49 (43%) in r²SCAN+rVV10, 0.33 (29%) in optB88-vdW and 0.29 (25%) in RPBE. In rev-vdW-DF2, all of them were too strong. RPBE's error is mostly that of NH₃ and two alkanes, which it binds too weakly or not at all. In rev-vdW-DF2, 7 differences between them of over 0.2 eV (0.61 on average) were 25% off, and 100% had the right sign. So rev-vdW-DF2 missed our pass mark (0.2 eV and 25%, with differences under 50% off and 85% right in sign). Trends between faces are barely tested. No measured case had a halogen, a precursor or a large ligand, or was on Mo or a compound.", "In all 26 whole reactions that were checked against tabulated enthalpies (of metal halides, carbonyls and RuO₄), all four methods put the way from the gaseous precursor to the film too far uphill, by a mean 1.6 to 1.9 eV a molecule (47% to 57% of the mean size). Their spread doesn't show this error, and how it's shared among the steps is unknown.", "A random 75 early fragments were searched again, about three times as hard and from another seed. In rev-vdW-DF2 that found a state over 0.1 eV lower (3% of a mean formation energy) in 6 of them, by at most 0.8 eV. The larger ones among them had had about 50 to 65 starts on PET-MAD, where later ones have 112."], "formation_energy_eV": {"reaction": "Ru(solid) + HCl(g) → RuCl* + 0.5 H2(g)", "rev-vdW-DF2": -0.28, "r²SCAN+rVV10": -0.38, "optB88-vdW": -0.4, "RPBE": -0.17, "range": "0.23 eV, 75% of their mean size (0.12 eV without RPBE)", "signs": "agree"}, "in_rev-vdW-DF2": {"bonded": "Ru to 3 Ru", "bonds_to_the_slab_Å": {"Ru1–Ru(s)": [2.39, 2.39, 2.39]}, "own_bonds_Å": {"Ru1–Cl2": 2.22}, "bader_charge_e": -0.18, "bader_charges_e": {"Ru1": 0.25, "Cl2": -0.43}, "work_function_eV": {"clean": 5.3, "with_it": 5.73}, "d_band_centre_of_the_bonded_atoms_when_clean_eV": -1.46, "largest_move_of_a_slab_atom_Å": 0.14, "wavenumbers_cm-1": "38 39 129 133 180 397", "poses_and_their_eV_above_it_on_the_structures_mesh": [["Ru to 3 Ru", 0.0], ["Ru to 3 Ru; Cl to 1 Ru", 0.34], ["Ru to 3 Ru; Cl to 1 Ru", 0.35], ["Ru to 3 Ru; Cl to 2 Ru", 0.42]], "structure_Å": "Ru1 0.00 0.00 1.74; Cl2 0.02 -0.01 3.96; Ru(s) 1.46 -0.85 0.05; Ru(s) 0.01 1.69 0.05; Ru(s) -1.46 -0.85 0.05"}, "run_times": ["a search for a fragment's poses with the learned potential PET-MAD (66 atoms): 102 s on 16 vCPUs (AMD EPYC).", "relaxations with a learned potential, and not DFT (66 atoms): 3 s on one shared H100.", "rev-vdW-DF2 relaxation of a slab, 5 runs (64 to 66 atoms): 29 to 126 s each on 16 vCPUs (AMD EPYC).", "rev-vdW-DF2 single point on a slab, with a search for lower electronic states, 3 runs (64 to 66 atoms): 16 to 335 s each on 16 vCPUs (AMD EPYC).", "r²SCAN+rVV10 single point on a slab, with a search for lower electronic states, 2 runs (64 to 66 atoms): 130 to 169 s each on 16 vCPUs (AMD EPYC).", "optB88-vdW single point on a slab, with a search for lower electronic states, 2 runs (64 to 66 atoms): 32 to 53 s each on 16 vCPUs (AMD EPYC).", "RPBE single point on a slab, with a search for lower electronic states, 2 runs (64 to 66 atoms): 24 to 55 s each on 16 vCPUs (AMD EPYC).", "rev-vdW-DF2 force constants of an adsorbate by finite differences in the DFT code (66 atoms): 166 s on 16 vCPUs (AMD EPYC)."]}